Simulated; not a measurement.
{"formula": "C10H12N6O4S2", "space_group": "P-1", "property": "electric field gradients and quadrupole couplings", "method": {"name": "r²SCAN+rVV10", "program": "dft", "known_error": "In our tests on 74 crystals, 83 quadrupole couplings of various elements lay typically 10% from the measured ones, and within 25% four times in five, though small ones can be far off."}, "notes": ["The gradients are for atoms at rest. Vzz is the tensor's principal value of largest size. A coupling is the size of eQVzz/h, for the isotope's tabulated quadrupole moment Q (Stone, IAEA, INDC(NDS)-0833, 2021). A site's number counts its element's sites in the structure's order.", "Our tests had no ²H, and no ¹⁴N in a molecule. Where water or a CH₃, NH₃ or NH₄ group turns, a measured coupling is an average, and can be far smaller.", "The remaining notes are on the crystal's structure and ground state.", "In a crystal of molecules, the gap in r²SCAN+rVV10 was typically 35 to 45% narrower than by G₀W₀ in our tests."], "caution": "Some of these results are doubtful; see the notes after them.", "values": {"sites": {"C1": {"Vzz_1e21_V_per_m2": 3.61, "asymmetry": 0.62}, "C2": {"Vzz_1e21_V_per_m2": 3.13, "asymmetry": 0.08}, "C3": {"Vzz_1e21_V_per_m2": -1.29, "asymmetry": 0.77}, "C4": {"Vzz_1e21_V_per_m2": -1.29, "asymmetry": 0.62}, "C5": {"Vzz_1e21_V_per_m2": 3.7, "asymmetry": 0.15}, "C6": {"Vzz_1e21_V_per_m2": 3.58, "asymmetry": 0.32}, "C7": {"Vzz_1e21_V_per_m2": 1.11, "asymmetry": 0.53}, "C8": {"Vzz_1e21_V_per_m2": 3.45, "asymmetry": 0.55}, "C9": {"Vzz_1e21_V_per_m2": 2.24, "asymmetry": 0.56}, "C10": {"Vzz_1e21_V_per_m2": 3.79, "asymmetry": 0.74}, "H1": {"Vzz_1e21_V_per_m2": 2.77, "asymmetry": 0.06, "isotope": "2H", "quadrupole_coupling_size_MHz": 0.191, "highest_NQR_line_MHz": 0.147}, "H2": {"Vzz_1e21_V_per_m2": 2.71, "asymmetry": 0.07, "isotope": "2H", "quadrupole_coupling_size_MHz": 0.187, "highest_NQR_line_MHz": 0.144}, "H3": {"Vzz_1e21_V_per_m2": 2.91, "asymmetry": 0.19, "isotope": "2H", "quadrupole_coupling_size_MHz": 0.201, "highest_NQR_line_MHz": 0.16}, "H4": {"Vzz_1e21_V_per_m2": 2.7, "asymmetry": 0.2, "isotope": "2H", "quadrupole_coupling_size_MHz": 0.186, "highest_NQR_line_MHz": 0.149}, "H5": {"Vzz_1e21_V_per_m2": 3.15, "asymmetry": 0.17, "isotope": "2H", "quadrupole_coupling_size_MHz": 0.217, "highest_NQR_line_MHz": 0.172}, "H6": {"Vzz_1e21_V_per_m2": 2.74, "asymmetry": 0.07, "isotope": "2H", "quadrupole_coupling_size_MHz": 0.189, "highest_NQR_line_MHz": 0.145}, "H7": {"Vzz_1e21_V_per_m2": 2.8, "asymmetry": 0.05, "isotope": "2H", "quadrupole_coupling_size_MHz": 0.194, "highest_NQR_line_MHz": 0.148}, "H8": {"Vzz_1e21_V_per_m2": 2.84, "asymmetry": 0.06, "isotope": "2H", "quadrupole_coupling_size_MHz": 0.197, "highest_NQR_line_MHz": 0.151}, "H9": {"Vzz_1e21_V_per_m2": 3.59, "asymmetry": 0.15, "isotope": "2H", "quadrupole_coupling_size_MHz": 0.248, "highest_NQR_line_MHz": 0.195}, "H10": {"Vzz_1e21_V_per_m2": 2.78, "asymmetry": 0.05, "isotope": "2H", "quadrupole_coupling_size_MHz": 0.192, "highest_NQR_line_MHz": 0.146}, "H11": {"Vzz_1e21_V_per_m2": 2.77, "asymmetry": 0.07, "isotope": "2H", "quadrupole_coupling_size_MHz": 0.192, "highest_NQR_line_MHz": 0.147}, "H12": {"Vzz_1e21_V_per_m2": 2.22, "asymmetry": 0.27, "isotope": "2H", "quadrupole_coupling_size_MHz": 0.154, "highest_NQR_line_MHz": 0.126}, "O1": {"Vzz_1e21_V_per_m2": -13.6, "asymmetry": 0.57, "isotope": "17O", "quadrupole_coupling_size_MHz": 8.41, "highest_NQR_line_MHz": 2.39}, "O2": {"Vzz_1e21_V_per_m2": -14.4, "asymmetry": 0.14, "isotope": "17O", "quadrupole_coupling_size_MHz": 8.89, "highest_NQR_line_MHz": 2.66}, "O3": {"Vzz_1e21_V_per_m2": 11.9, "asymmetry": 0.19, "isotope": "17O", "quadrupole_coupling_size_MHz": 7.39, "highest_NQR_line_MHz": 2.2}, "O4": {"Vzz_1e21_V_per_m2": 11.5, "asymmetry": 0.23, "isotope": "17O", "quadrupole_coupling_size_MHz": 7.1, "highest_NQR_line_MHz": 2.11}, "N1": {"Vzz_1e21_V_per_m2": -9.97, "asymmetry": 0.25, "Vzz_axis": "along b", "isotope": "14N", "quadrupole_coupling_size_MHz": 4.93, "highest_NQR_line_MHz": 4.0}, "N2": {"Vzz_1e21_V_per_m2": -9.07, "asymmetry": 0.3, "Vzz_axis": "at 60° to its shortest bond (to C)", "isotope": "14N", "quadrupole_coupling_size_MHz": 4.48, "highest_NQR_line_MHz": 3.7}, "N3": {"Vzz_1e21_V_per_m2": 7.05, "asymmetry": 0.96, "Vzz_axis": "at 43° to its shortest bond (to C)", "isotope": "14N", "quadrupole_coupling_size_MHz": 3.48, "highest_NQR_line_MHz": 3.45}, "N4": {"Vzz_1e21_V_per_m2": -8.65, "asymmetry": 0.52, "Vzz_axis": "at 83° to the line to its nearest atom, an H", "isotope": "14N", "quadrupole_coupling_size_MHz": 4.27, "highest_NQR_line_MHz": 3.76}, "N5": {"Vzz_1e21_V_per_m2": -6.33, "asymmetry": 0.31, "Vzz_axis": "at 88° to the line to its nearest atom, an H", "isotope": "14N", "quadrupole_coupling_size_MHz": 3.13, "highest_NQR_line_MHz": 2.59}, "N6": {"Vzz_1e21_V_per_m2": -5.97, "asymmetry": 0.72, "Vzz_axis": "at 89° to the line to its nearest atom, an H", "isotope": "14N", "quadrupole_coupling_size_MHz": 2.95, "highest_NQR_line_MHz": 2.74}, "S1": {"Vzz_1e21_V_per_m2": 16.3, "asymmetry": 0.65, "isotope": "33S", "quadrupole_coupling_size_MHz": 27.3, "highest_NQR_line_MHz": 14.6}, "S2": {"Vzz_1e21_V_per_m2": -2.82, "asymmetry": 0.45, "isotope": "33S", "quadrupole_coupling_size_MHz": 4.74, "highest_NQR_line_MHz": 2.45}}}, "structure": {"cell": {"a": 5.069, "b": 10.7, "c": 13.437, "alpha": 70.3, "beta": 87.66, "gamma": 83.18}, "sites": [["C", "2i", 0.0118, 0.2285, 0.2075], ["C", "2i", 0.0946, 0.0933, 0.2551], ["C", "2i", 0.0986, 0.5685, 0.3045], ["C", "2i", 0.2321, 0.3741, 0.586], ["C", "2i", 0.3119, 0.0364, 0.213], ["C", "2i", 0.3244, 0.9335, 0.9265], ["C", "2i", 0.3751, 0.8384, 0.5468], ["C", "2i", 0.3407, 0.251, 0.083], ["C", "2i", 0.4395, 0.1163, 0.1247], ["C", "2i", 0.4149, 0.199, 0.5224], ["H", "2i", 0.0105, 0.9662, 0.6768], ["H", "2i", 0.156, 0.7224, 0.7621], ["H", "2i", 0.1081, 0.0979, 0.9409], ["H", "2i", 0.1424, 0.4903, 0.0981], ["H", "2i", 0.1632, 0.6688, 0.0535], ["H", "2i", 0.2334, 0.765, 0.5743], ["H", "2i", 0.2733, 0.9367, 0.5045], ["H", "2i", 0.3829, 0.9315, 0.2498], ["H", "2i", 0.3931, 0.1316, 0.8631], ["H", "2i", 0.4717, 0.8467, 0.6152], ["H", "2i", 0.4351, 0.3163, 0.0144], ["H", "2i", 0.451, 0.6121, 0.5159], ["O", "2i", 0.1834, 0.8536, 0.9884], ["O", "2i", 0.2515, 0.1257, 0.5725], ["O", "2i", 0.4925, 0.6716, 0.1978], ["O", "2i", 0.4831, 0.4236, 0.2533], ["N", "2i", 0.0323, 0.5314, 0.6458], ["N", "2i", 0.132, 0.3064, 0.1226], ["N", "2i", 0.2235, 0.4989, 0.5829], ["N", "2i", 0.2158, 0.5739, 0.1035], ["N", "2i", 0.2686, 0.0651, 0.9038], ["N", "2i", 0.4133, 0.3243, 0.5281], ["S", "2i", -0.0014, 0.2853, 0.6682], ["S", "2i", 0.3524, 0.5568, 0.2122]], "relaxed_in": "r²SCAN+rVV10", "starting_structure": "a measured one from the Crystallography Open Database"}, "ground_state": {"method": "r²SCAN+rVV10", "program": "dft", "energy_above_hull_meV_per_atom": 220, "magnetic_order": "none"}, "notes_on_the_results": {"notes": ["By Löwdin's projections, N1's p orbital along the axis of Vzz holds 1.55 electrons, and the two across it 1.08 each on average; N2's p orbital along the axis of Vzz holds 1.59 electrons, and the two across it 1.15 each on average; N4's p orbital along the axis of Vzz holds 1.78 electrons, and the two across it 1.32 each on average. These counts move charge from anions to cations, so they compare only between sites with like neighbours, and to about 0.03 electron. In our tests such counts followed large changes of a gradient, but not always those of about 10%.", "Where the asymmetry is near 1, Vzz's sign and axis say little.", "The remaining notes are on the crystal's structure and ground state.", "Its volume ends 8% smaller than in the measured structure from which it began. The calculation leaves out thermal and zero-point expansion."]}, "run_times": {"this_property": ["r²SCAN+rVV10 single point with electric field gradients (68 atoms, 72 k-points): 45 s on 16 vCPUs (Intel Xeon).", "r²SCAN+rVV10 single point (68 atoms, 72 k-points): 89 s on 16 vCPUs (Intel Xeon).", "Together these used 36 vCPU-minutes."]}}